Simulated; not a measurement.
{"material": "amorphous SiO₂/largely crystalline HfO₂ with an oxide layer of 50% Al and 50% Hg", "family": "dipole layers between amorphous silica and largely crystalline hafnia", "design": {"dopant": "Hg", "codopant": "Al", "share": 50}, "added_cations_1e14_per_cm2": {"Al": 3.63, "Hg": 3.63}, "method": "Learned potentials made this structure. NEP89 quenched the two films, and PET-MAD relaxed them, and then, with every mass set to 25 u, melted the middle of the stack at 5000 K, held it at 3200 K for 4.5 ps, cooled it to 1400 K in 9 ps and then to 100 K, and relaxed it. r²SCAN at 500 eV (PAW, Γ point, dipole correction) then relaxed it for up to 12 steps, towards 0.12 eV/Å. Atoms tagged 0 stayed where the potentials put them, and those tagged 2 moved as one body. The undoped stacks' and crystalline oxides' values were calculated beforehand in the DFT code, with the same PAW files. A threshold shift is the vacuum step of a blank, which is the same stack with a layer of HfO₂, less this stack's.", "check_against_measurements": "This method missed its check: for six elements, differences between mean shifts were 0.32 V off, where 0.25 was allowed and predicting no change gives 0.44. That supports a large change's direction, and not its size. The other quantities are unchecked. Measured with Al alone, in other stacks: +40 mV for each 10¹⁴/cm² (Suarez-Segovia et al., IEEE Electron Device Letters), and +0.12 V for 0.56 nm of its oxide (Zheng et al., IEEE Transactions on Electron Devices, 2022). No measured shift was compared for Hg.", "limits": "There is no silicon channel, gate metal or fixed charge, and the layer was put at the interface by hand. The potentials have no explicit long-range electrostatics. PET-MAD's energies favour large dipoles more than r²SCAN's do, so it probably exaggerates differences between layers. The slab's free faces can set its gap. The melt's height is fixed by an assumed volume for each oxide, which the added thickness mostly repeats.", "note": "This is one small glass. Its step scatters from glass to glass by 0.6 to 1.2 V, depending on the layer, so only the mean of many is a prediction. A state's shares are as the DFT code divides it among the atoms, and another division would give other shares.", "zero_of_the_shifts": "The blank only adds HfO₂ to HfO₂, which should shift nothing, yet its vacuum step lies 0.26 ± 0.05 V from that of the stack with no layer, for an unknown cause. So the zero of these shifts is unsure by about that much, and those from the blank were mostly more negative than the measured ones.", "threshold_shift_of_all_cells_V": {"mean": -0.323, "standard_error": 0.075, "cells": 103, "mean_from_the_stack_with_no_layer": -0.052}, "r2SCAN": {"vacuum_step_hafnia_less_silica_eV": -1.474, "slab_gap_eV": 0.644, "highest_filled_state_shares": {"O": 0.88, "Si": 0.0, "Hf": 0.04, "Hg": 0.08, "Al": 0.0}, "lowest_empty_state_shares": {"O": 0.44, "Si": 0.01, "Hf": 0.02, "Hg": 0.52, "Al": 0.01}, "threshold_shift_V": 0.7, "largest_force_left_eV_per_angstrom": 0.118, "dopants": {"Al": {"effective_coordination_number": 4.63, "oxygen_bond_angstrom": 1.832, "share_of_its_oxygens_on_Si": 0.28, "share_of_its_oxygens_on_Hf": 0.83}, "Hg": {"effective_coordination_number": 2.33, "oxygen_bond_angstrom": 2.112, "share_of_its_oxygens_on_Si": 0.22, "share_of_its_oxygens_on_Hf": 0.78}}, "Si_O_Si_bridges": 44, "oxygens_on_one_Si": 8, "O_O_bonds": 0}, "structure_from_the_learned_potentials": {"cell_angstrom": [10.5, 10.5, 29.0], "elements": "O O O O O O Si O O O O Si O Si O O O O O O Si Si O O O Si O O Si Si O O Si O O O Si Si O O O Si O Si O Si O O O O O Si Si Si O O Si Si O Si O Si O Si O O O Si O O O Si O O O Hf O O O Hf Hf Hf O O O Hf Hf O O O O O O O O O O O Hf O O Hf O Hf O Hf O O Hf Hf O O Hf O O Hf Hf Hf O O O O O Hf Hf Hf O O O O O O Hf O O O Hf Hf O O Hf Hf O O Hg O O O O Al O O O O O Hg Hg Al Al O Hg Al", "tags": "100011010110110101000100011010111101001101001011100110001101101100100010121122221211212212122221111112212112212121122112222121111212211211122212111111111111111111", "positions_angstrom": [[0.138, 5.648, 12.721], [0.661, 9.747, 8.303], [6.392, 0.08, 6.038], [7.056, 6.276, 7.928], [9.385, 1.375, 11.974], [6.686, 4.426, 9.921], [3.548, 4.322, 8.55], [7.4, 8.569, 15.972], [1.014, 5.761, 5.68], [1.71, 9.3, 10.799], [5.606, 8.367, 13.614], [2.032, 4.522, 5.979], [4.034, 7.009, 11.884], [6.658, 9.285, 10.089], [0.21, 8.219, 6.185], [8.678, 1.977, 9.537], [8.786, 9.761, 7.028], [3.667, 5.395, 9.752], [6.623, 9.384, 8.452], [3.448, 2.837, 9.197], [7.683, 5.137, 8.859], [4.687, 8.442, 12.292], [4.848, 4.446, 7.581], [6.923, 8.059, 6.103], [3.56, 4.6, 5.327], [10.308, 6.139, 9.642], [5.037, 4.534, 11.863], [0.083, 6.417, 8.092], [1.519, 10.34, 9.578], [8.781, 2.547, 8.052], [7.734, 8.141, 10.485], [2.573, 4.905, 12.15], [1.947, 9.56, 12.386], [3.536, 9.542, 12.678], [0.452, 0.403, 5.925], [0.77, 3.104, 12.16], [10.4, 6.648, 6.482], [6.131, 1.59, 6.606], [0.776, 5.0, 10.25], [9.402, 8.398, 12.566], [1.228, 3.154, 5.53], [1.014, 4.675, 11.843], [7.602, 1.926, 7.165], [0.953, 1.858, 6.491], [10.399, 7.561, 10.353], [5.069, 4.354, 5.974], [8.79, 5.702, 9.869], [5.299, 8.928, 10.853], [6.943, 2.671, 11.914], [2.431, 1.623, 7.101], [10.278, 2.245, 7.545], [0.508, 1.574, 11.782], [8.585, 0.83, 10.662], [3.51, 1.493, 8.293], [5.62, 2.829, 5.654], [5.017, 1.381, 7.759], [7.654, 5.427, 14.104], [6.582, 4.186, 11.558], [8.871, 6.285, 5.995], [3.852, 5.493, 11.385], [0.949, 1.24, 10.23], [7.275, 6.494, 6.336], [7.425, 5.214, 12.508], [9.244, 8.491, 10.996], [2.263, 4.556, 7.591], [8.531, 4.134, 7.921], [7.083, 0.241, 10.71], [10.399, 9.663, 6.858], [6.222, 5.468, 5.582], [3.064, 0.186, 9.102], [9.462, 9.98, 10.335], [7.186, 9.444, 6.917], [9.341, 7.714, 18.211], [3.981, 10.259, 23.66], [2.164, 10.283, 15.965], [8.933, 8.904, 19.695], [9.217, 2.613, 21.659], [7.477, 7.819, 23.615], [7.483, 10.262, 23.663], [5.728, 3.86, 23.243], [4.223, 5.015, 18.233], [7.48, 1.202, 22.138], [3.831, 1.105, 20.136], [7.477, 1.664, 19.969], [3.978, 2.566, 23.61], [9.346, 2.239, 19.274], [3.983, 6.446, 22.137], [9.23, 0.082, 21.849], [3.592, 7.324, 15.356], [3.977, 5.01, 23.668], [0.582, 1.445, 20.185], [2.223, 2.606, 21.658], [0.483, 5.006, 23.673], [9.225, 7.86, 21.657], [5.732, 0.083, 21.846], [5.621, 1.197, 17.688], [0.554, 6.436, 19.996], [8.253, 4.013, 14.717], [0.721, 10.028, 17.662], [7.41, 6.734, 20.031], [10.177, 9.388, 16.077], [5.732, 9.112, 23.235], [5.726, 2.61, 21.655], [5.487, 8.131, 19.114], [7.478, 5.011, 23.672], [7.487, 5.419, 18.617], [9.468, 0.085, 18.651], [0.473, 2.564, 23.613], [9.227, 3.861, 23.247], [5.549, 2.151, 19.386], [5.732, 5.331, 21.853], [3.671, 9.022, 19.581], [7.48, 6.45, 22.143], [4.054, 6.533, 19.871], [1.362, 8.4, 13.366], [2.234, 9.108, 23.236], [0.484, 6.444, 22.14], [9.148, 7.674, 16.179], [8.971, 2.563, 17.314], [2.239, 7.855, 21.651], [7.472, 2.568, 23.616], [3.987, 7.817, 23.608], [9.231, 5.334, 21.86], [2.208, 7.477, 19.364], [3.98, 1.197, 22.135], [0.232, 5.162, 18.376], [2.253, 5.743, 18.148], [5.811, 6.42, 17.829], [2.117, 0.885, 18.429], [0.488, 7.814, 23.607], [0.347, 4.371, 16.316], [2.231, 5.328, 21.85], [9.231, 9.113, 23.24], [1.041, 9.264, 19.662], [6.092, 4.01, 18.802], [0.481, 10.255, 23.666], [5.579, 7.615, 15.503], [1.952, 8.314, 15.42], [1.696, 8.212, 17.506], [2.228, 0.08, 21.847], [0.479, 1.196, 22.14], [2.229, 3.86, 23.243], [5.084, 8.74, 17.264], [5.732, 7.859, 21.651], [2.295, 4.238, 15.858], [7.069, 9.298, 19.499], [8.808, 5.514, 17.045], [3.668, 3.347, 19.209], [0.879, 3.443, 18.908], [9.164, 3.894, 16.186], [0.417, 7.035, 15.225], [1.319, 0.531, 12.729], [8.71, 6.639, 14.353], [4.196, 4.308, 16.399], [9.034, 4.334, 19.358], [7.174, 1.856, 13.817], [7.239, 0.359, 15.927], [2.15, 2.428, 19.617], [10.294, 7.162, 13.481], [6.356, 5.87, 14.958], [3.964, 0.373, 16.796], [2.527, 10.324, 19.886]]}, "structure_after_r2SCAN": {"cell_angstrom": [10.5, 10.5, 29.0], "elements": "O O O O O O Si O O O O Si O Si O O O O O O Si Si O O O Si O O Si Si O O Si O O O Si Si O O O Si O Si O Si O O O O O Si Si Si O O Si Si O Si O Si O Si O O O Si O O O Si O O O Hf O O O Hf Hf Hf O O O Hf Hf O O O O O O O O O O O Hf O O Hf O Hf O Hf O O Hf Hf O O Hf O O Hf Hf Hf O O O O O Hf Hf Hf O O O O O O Hf O O O Hf Hf O O Hf Hf O O Hg O O O O Al O O O O O Hg Hg Al Al O Hg Al", "tags": "100011010110110101000100011010111101001101001011100110001101101100100010121122221211212212122221111112212112212121122112222121111212211211122212111111111111111111", "positions_angstrom": [[0.018, 5.553, 12.682], [0.661, 9.747, 8.303], [6.392, 0.08, 6.038], [7.056, 6.276, 7.928], [9.383, 1.352, 11.967], [6.622, 4.427, 9.866], [3.548, 4.322, 8.55], [7.437, 9.075, 15.698], [1.014, 5.761, 5.68], [1.721, 9.25, 10.71], [5.666, 8.484, 13.529], [2.032, 4.522, 5.979], [4.159, 6.951, 11.901], [6.654, 9.28, 10.071], [0.21, 8.219, 6.185], [8.68, 1.99, 9.549], [8.786, 9.761, 7.028], [3.621, 5.411, 9.75], [6.623, 9.384, 8.452], [3.448, 2.837, 9.197], [7.683, 5.137, 8.859], [4.714, 8.44, 12.236], [4.848, 4.446, 7.581], [6.923, 8.059, 6.103], [3.56, 4.6, 5.327], [10.292, 6.11, 9.629], [4.899, 4.37, 11.8], [0.083, 6.417, 8.092], [1.53, 10.337, 9.535], [8.781, 2.547, 8.052], [7.727, 8.137, 10.49], [2.496, 5.011, 12.172], [1.948, 9.497, 12.278], [3.519, 9.494, 12.637], [0.452, 0.403, 5.925], [0.822, 3.055, 12.162], [10.4, 6.648, 6.482], [6.131, 1.59, 6.606], [0.745, 4.946, 10.225], [9.433, 8.489, 12.541], [1.228, 3.154, 5.53], [0.975, 4.64, 11.813], [7.602, 1.926, 7.165], [0.953, 1.858, 6.491], [10.384, 7.516, 10.388], [5.069, 4.354, 5.974], [8.773, 5.677, 9.894], [5.269, 8.939, 10.79], [6.955, 2.695, 11.823], [2.431, 1.623, 7.101], [10.278, 2.245, 7.545], [0.523, 1.534, 11.761], [8.593, 0.808, 10.624], [3.51, 1.493, 8.293], [5.62, 2.829, 5.654], [5.017, 1.381, 7.759], [7.522, 5.578, 13.949], [6.464, 4.196, 11.475], [8.871, 6.285, 5.995], [3.809, 5.474, 11.373], [0.942, 1.22, 10.216], [7.275, 6.494, 6.336], [7.192, 5.332, 12.392], [9.24, 8.5, 10.97], [2.263, 4.556, 7.591], [8.531, 4.134, 7.921], [7.096, 0.222, 10.732], [10.399, 9.663, 6.858], [6.222, 5.468, 5.582], [3.064, 0.186, 9.102], [9.467, 9.973, 10.282], [7.186, 9.444, 6.917], [9.185, 7.853, 17.864], [3.838, 10.316, 23.315], [2.181, 10.337, 15.669], [8.912, 9.004, 19.415], [9.075, 2.669, 21.314], [7.335, 7.876, 23.27], [7.34, 10.318, 23.318], [5.586, 3.917, 22.898], [4.088, 5.123, 17.868], [7.337, 1.258, 21.793], [3.703, 1.209, 19.782], [7.338, 1.744, 19.625], [3.836, 2.623, 23.265], [9.215, 2.314, 19.075], [3.841, 6.503, 21.792], [9.088, 0.139, 21.504], [3.64, 7.443, 15.267], [3.835, 5.066, 23.323], [0.422, 1.477, 19.84], [2.081, 2.663, 21.313], [0.341, 5.063, 23.328], [9.083, 7.917, 21.312], [5.59, 0.14, 21.501], [5.556, 1.439, 17.32], [0.38, 6.523, 19.638], [8.082, 4.097, 14.49], [0.688, 10.149, 17.339], [7.26, 6.762, 19.69], [10.171, 9.538, 15.733], [5.59, 9.168, 22.89], [5.584, 2.666, 21.31], [5.412, 8.223, 18.948], [7.336, 5.068, 23.327], [7.334, 5.534, 18.226], [9.325, 0.22, 18.227], [0.331, 2.621, 23.268], [9.085, 3.918, 22.902], [5.404, 2.305, 19.068], [5.589, 5.387, 21.508], [3.537, 9.09, 19.319], [7.338, 6.506, 21.798], [3.921, 6.595, 19.538], [1.388, 8.264, 13.179], [2.091, 9.165, 22.89], [0.342, 6.5, 21.795], [9.092, 7.864, 15.863], [8.598, 2.473, 16.861], [2.097, 7.912, 21.306], [7.33, 2.624, 23.27], [3.845, 7.874, 23.263], [9.089, 5.39, 21.515], [2.084, 7.548, 19.078], [3.837, 1.254, 21.79], [0.134, 5.235, 18.041], [2.109, 5.833, 17.807], [5.674, 6.587, 17.502], [2.012, 1.0, 18.108], [0.346, 7.871, 23.262], [0.223, 4.178, 16.06], [2.089, 5.385, 21.505], [9.088, 9.169, 22.895], [0.87, 9.372, 19.347], [5.937, 4.155, 18.47], [0.339, 10.312, 23.321], [5.554, 7.848, 15.457], [1.965, 8.359, 15.205], [1.616, 8.328, 17.242], [2.086, 0.137, 21.502], [0.337, 1.253, 21.795], [2.087, 3.916, 22.898], [5.15, 8.992, 17.13], [5.59, 7.915, 21.306], [2.171, 4.096, 15.61], [7.043, 9.361, 19.318], [8.767, 5.588, 16.731], [3.525, 3.477, 18.872], [0.721, 3.528, 18.672], [9.024, 3.956, 15.923], [0.367, 7.098, 15.107], [1.298, 0.445, 12.685], [8.652, 6.721, 14.144], [4.072, 4.356, 16.053], [8.84, 4.312, 18.892], [7.455, 1.977, 13.692], [7.775, 0.568, 16.296], [2.04, 2.525, 19.311], [10.311, 7.148, 13.326], [6.377, 6.078, 14.961], [3.938, 0.576, 16.441], [2.41, 10.407, 19.574]]}, "run_times": ["melt and quench of 2 cells with the learned potential PET-MAD, 64 runs (162 atoms): 2,296 to 6,358 s each on 4 vCPUs (AMD EPYC, Intel Xeon).", "r²SCAN relaxation, 126 runs (162 atoms): 115 to 1,462 s each on 16 vCPUs (AMD EPYC, Intel Xeon).", "HSE06 single point, 4 runs (162 atoms): 617 to 666 s each on 16 vCPUs (AMD EPYC)."]}